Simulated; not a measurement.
{"formula": "C7H11MnN2O4P", "space_group": "P2_1", "property": "effective masses", "method": {"name": "r²SCAN+rVV10 without spin–orbit coupling or phonons, as the bare bands' conductivity masses, averaged over each edge's carriers at 300 K", "program": "The DFT code and BoltzTraP2 26.3.1", "known_error": "We have no test on magnets or on bands as narrow as its electrons' and holes', whose masses depend strongly on the functional, and whose real carriers often hop as small polarons."}, "notes": ["The layers lie in the ab plane.", "A carrier's mass is the harmonic mean over directions.", "The distance to the next band is the least at one k-point, among the states within 0.1 eV of the edge.", "The moments are held in their order, which a real crystal may have lost at 300 K. Another order, even of nearly the same energy, can halve or double a heavy mass.", "Values are capped at 50 mₑ. A heavier mass is only rough, and the interpolation's noise can make it far too light.", "Coordinates of k are in the reciprocal axes of the conventional cell.", "The remaining notes are on the crystal's structure and ground state.", "Without a U, the gap in r²SCAN+rVV10 of a compound with moments on an open d shell can be several times too narrow.", "r²SCAN+rVV10 can choose the wrong magnetic order, or give one to a crystal that really has none."], "caution": "Some of these results are doubtful; see the notes after them.", "structure": {"cell": {"a": 5.071, "b": 10.105, "c": 9.32, "beta": 90.96}, "sites": [["N", "2a", 0.0185, 0, 0.1892], ["N", "2a", 0.2252, 0.7262, 0.7182], ["H", "2a", 0.0498, 0.5936, 0.3987], ["H", "2a", 0.0177, 0.9752, 0.8705], ["H", "2a", 0.1228, 0.3099, 0.7424], ["H", "2a", 0.1616, 0.9868, 0.4063], ["H", "2a", 0.1709, 0.9521, 0.1411], ["H", "2a", 0.2775, 0.0517, 0.9056], ["H", "2a", 0.2872, 0.1173, 0.3001], ["H", "2a", 0.3385, 0.4464, 0.7179], ["H", "2a", 0.3576, 0.3846, 0.4984], ["H", "2a", 0.4087, 0.7408, 0.3165], ["H", "2a", 0.4914, 0.3696, 0.2458], ["Mn", "2a", 0.1377, 0.6698, 0.959], ["C", "2a", 0.0981, 0.6512, 0.6201], ["C", "2a", 0.1102, 0.0599, 0.3235], ["C", "2a", 0.1578, 0.6551, 0.475], ["C", "2a", 0.1936, 0.4031, 0.7897], ["C", "2a", 0.3579, 0.7381, 0.4293], ["C", "2a", 0.4109, 0.8097, 0.6728], ["C", "2a", 0.4854, 0.8175, 0.5305], ["P", "2a", 0.3621, 0.3774, 0.9609], ["O", "2a", 0.0948, 0.0637, 0.868], ["O", "2a", 0.1683, 0.3106, 0.0616], ["O", "2a", 0.3885, 0.7988, 0.0687], ["O", "2a", 0.4275, 0.5186, 0.0111]], "relaxed_in": "r²SCAN+rVV10", "starting_structure": "a measured one from the Crystallography Open Database"}, "values": {"electron_mass_mₑ": 14, "electron_masses_by_direction_mₑ": {"along a": 7.9, "along b": 13, "along c": "over 50"}, "electron_mass_within_layers_mₑ": 9.7, "electron_density_of_states_mass_mₑ": 10, "effective_density_of_conduction_states_at_300_K_per_cm3": 8e+20, "conduction_bottom_at": "Γ", "distance_to_the_next_conduction_band_of_its_spin_eV": 0.03, "hole_mass_mₑ": "over 50", "hole_masses_by_direction_mₑ": {"along b": "over 50", "at 8° from the normal to the bc plane": "over 50", "at 8° from c": "over 50"}, "hole_mass_within_layers_mₑ": "over 50", "hole_density_of_states_mass_mₑ": 26, "effective_density_of_valence_states_at_300_K_per_cm3": 3.2e+21, "valence_top_at": "zone-boundary point k = (0.5, 0, 0)", "distance_to_the_next_valence_band_of_its_spin_eV": 0.4}, "ground_state": {"method": "r²SCAN+rVV10", "program": "dft", "energy_above_hull_meV_per_atom": 150, "magnetic_order": "antiferromagnetic"}, "notes_on_the_results": {"notes": ["Electrons, whose edge lies at Γ: 7.92 mₑ along a, 12.6 along b and 210 along c, with a harmonic mean of 14.3. Within the layers the mass runs from 7.92 mₑ along a to 12.6 along b, with a harmonic mean of 9.74. Their density-of-states mass, with all bands and valleys, is 10.1 mₑ. At the edge's own wavevector, the next band of its spin lies 0.13 eV higher. Among the states within 0.1 eV of the edge, that vertical distance falls to about 0.03 eV.", "The valence band comes within 0.02 eV of its top at Γ too.", "Holes, whose edge lies at the zone-boundary point k = (0.5, 0, 0): 220 mₑ along b, 1000 at 8° from the normal to the bc plane and 3500 at 8° from c, with a harmonic mean of 520. Within the layers the mass runs from 220 mₑ along b to 1000 along a, with a harmonic mean of 370. Their band comes within 0.02 eV of that edge at Γ, where the gap counts as direct. Their density-of-states mass, with all bands and valleys, is 25.6 mₑ. At the edge's own wavevector, the next band of its spin lies 0.51 eV lower. Among the states within 0.1 eV of the edge, that vertical distance falls to about 0.40 eV.", "HSE06 puts a band edge in another valley, so the masses may differ from these.", "The gap of these bands, 1.59 eV, is well under HSE06's, 3.25, so their edges may be other states than the real ones, or have other shapes.", "The remaining notes are on the crystal's structure and ground state.", "Its volume ends 5% smaller than in the measured structure from which it began. The calculation leaves out thermal and zero-point expansion."]}, "run_times": {"this_property": ["r²SCAN+rVV10 single point with band energies, 5 runs (52 atoms, 90 k-points, spin-polarised): from 73 s (bands at 1 k-point) to 3.8 min (bands at 320 k-points) on 16 vCPUs (AMD EPYC), summing to 14 min.", "BoltzTraP2, band interpolation and Boltzmann transport (52 atoms, 8 bands, 318 irreducible k-points): 3 s on 4 vCPUs (AMD EPYC).", "Together these used 3.7 vCPU-hours."]}}